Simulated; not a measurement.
{"step": "cyclo[CH2CH2CHCHCH]* → CpH* + H*", "abbreviations": {"CpH": "cyclopentadiene, C5H6"}, "face": "D0₂₃-ZrAl₃(110)", "about": "Part of a network of reactions for the thermal atomic layer deposition of ZrAl3 on itself. The slab was cut from the crystal at rev-vdW-DF2's lattice (a = 4.007, c = 17.296 Å), and is 8.6 Å thick, with its lowest 57% of atoms held and Al outermost. In rev-vdW-DF2 it had the lowest surface energy of 26 endings of 5 low-index faces that aren't polar, each in its smallest cell, at chemical potentials midway between those of the film's equilibria with its two neighbouring solids. In rev-vdW-DF2's tests of this slab with Cl, CO and an adatom, a finer k-mesh than the energies' moved an energy of adsorption by up to 0.03 eV (1.9%), a wider cell (where the site was the same) by 0.01 eV (0.7%), and more held layers by 0.05 eV (3.6%), where the percentages are of those energies' mean size. The film is taken to be this form of the crystal, though it may grow in another, or be amorphous.", "method": "Plane-wave PAW DFT in our DFT code. rev-vdW-DF2 made the structures and vibrations, from starts that learned potentials proposed, and r²SCAN+rVV10, optB88-vdW and RPBE are single points on those structures. optB88-vdW is close kin to rev-vdW-DF2, so their agreement shows little, and RPBE has no dispersion, so it binds large fragments too weakly. A star marks what is adsorbed. Each fragment is alone in its cell on a clean face, where a film that grows is crowded and rough. Energies are electronic, with no zero-point energy unless they say so. The slab is Al66Zr18, with its lowest 48 atoms held, in a cell of 1.47 nm² by 25 Å, with a dipole correction. Its k-mesh is 2×2 shifted for structures and 3×3 shifted for energies, which are extrapolated from a Gaussian smearing of 0.2 eV. Each energy had a search for lower electronic states. rev-vdW-DF2's also tested for a magnet, and the other methods have spin only where it found one. Wavenumbers are with the slab held still, so by the reduced mass the stretch of a bond to one of its atoms is too low, by up to about half where that atom is much the lighter. Reactants and products are each at their lowest found, and apart, from runs that aren't among those timed here. Atoms count as bonded within 1.22 times the sum of their covalent radii plus 0.1 Å, and hollows of different stacking aren't told apart.", "search": "The learned potential PET-MAD began 18 scans and 40 guesses with the bonds half made, and refined the lowest, which it also tried at 24 other places. Another learned potential climbed from 32 copies of the lowest tops. DFT tried 3 of the lowest paths, and a lower one may exist. Moves between sites and conformers are taken to be faster than the step. One calculator jumped between all these structures, which is the likely cause of any warning on its trajectory's energy.", "known_errors": ["Against 15 barriers of small molecules on Ru, Rh, Ir and NiAl, derived from measurements (three are those of functionals that match molecular beams, one of them RPBE), the mean absolute error was 0.41 eV (46% of the mean size) in rev-vdW-DF2, 0.50 (55%) in r²SCAN+rVV10, 0.35 (39%) in optB88-vdW and 0.16 (18%) in RPBE. On average rev-vdW-DF2 put the 7 from the gas 0.56 eV (77%) too low, the 5 splittings on the surface 0.29 eV (31%) too low and the 3 recombinations 0.28 eV (22%) too high. In rev-vdW-DF2, 29 differences between them of over 0.2 eV (0.87 on average) were 58% off, and 86% had the right sign. So rev-vdW-DF2 missed our pass mark (0.2 eV and 25%, with differences under 50% off and 85% right in sign). RPBE met it. Trends between faces are barely tested. No measured case had a halogen, a precursor or a large ligand, or was on Mo or a silicide.", "A random 162 steps were searched again on PET-MAD alone, about three times as hard and from another seed. In rev-vdW-DF2 its top was over 0.1 eV lower (about 14% of a typical barrier) in 24, and that much higher in 11. Only 10 of the lower ones were converged saddles that lead to the products, and those were at most 0.5 eV lower.", "As a test of the program alone, VASP made r²SCAN+rVV10 single points on the same structures for 1099 steps of smaller fragments without spin. Its barriers differed from our DFT code's by a mean 0.004 eV (0.6% of their mean size), and by at most 0.03."], "outcome": "The top is a saddle that was converged on DFT's forces, with a negative curvature along its mode. DFT relaxations from its two sides gave the structures before and after it. Those could stop at 0.05 eV/Å, so either may be a shelf and no true minimum.", "top_above_the_reactants_eV": {"rev-vdW-DF2": 1.15, "r²SCAN+rVV10": 1.21, "optB88-vdW": 1.22, "RPBE": 1.26, "range": "0.11 eV, 9% of their mean size (0.07 eV without RPBE)"}, "reaction_energy_eV": {"rev-vdW-DF2": 0.27, "r²SCAN+rVV10": 0.34, "optB88-vdW": 0.25, "RPBE": 0.32, "range": "0.09 eV, 31% of their mean size (0.09 eV without RPBE)", "signs": "agree"}, "rates": {"about": "By transition-state theory, at kT/h over the highest in free energy of the top and the two sides, with no tunnelling, diffusion or count of equivalent paths. Where two fragments meet, a constant is per site, and is to be multiplied by both coverages. The adsorbate's atoms vibrate harmonically on a rigid slab, with imaginary modes and those under 50 cm⁻¹ raised to that, which understates the entropy of what is loosely bound.", "°C": [200, 300, 400], "forward": {"rev-vdW-DF2_zero_point_change_to_the_top_eV": -0.19, "rev-vdW-DF2_prefactor_over_the_top_at_300_°C_per_s": "5.7e+12", "log10_rate_constant_per_s": {"rev-vdW-DF2": [2.5, 4.4, 5.7], "r²SCAN+rVV10": [1.8, 3.8, 5.2], "optB88-vdW": [1.7, 3.7, 5.1], "RPBE": [1.3, 3.4, 4.8], "range": [1.2, 1.0, 0.9], "range_without_RPBE": [0.8, 0.7, 0.6]}}, "backward": {"rev-vdW-DF2_zero_point_change_to_the_top_eV": -0.04, "rev-vdW-DF2_prefactor_over_the_top_at_300_°C_per_s": "2.0e+13", "log10_rate_constant_per_s": {"rev-vdW-DF2": [4.3, 5.9, 7.1], "r²SCAN+rVV10": [4.4, 6.0, 7.2], "optB88-vdW": [3.3, 5.1, 6.4], "RPBE": [3.6, 5.4, 6.6], "range": [1.1, 0.9, 0.8], "range_without_RPBE": [1.1, 0.9, 0.8]}}}, "in_rev-vdW-DF2": {"apart": {"cyclo[CH2CH2CHCHCH]*": "C to 1 Al (×2)", "CpH*": "C to 1 Al (×2)", "H*": "H to 2 Al"}, "along_the_path": {"before": {"eV_against_the_top_on_the_structures_mesh": -0.99, "parting_C5–H6_Å": 1.1, "bonded": "C to 1 Al (×2)"}, "top": {"eV_against_the_top_on_the_structures_mesh": 0.0, "parting_C5–H6_Å": 1.65, "bonded": "C to 1 Al (×2); H to 1 Al and 1 Zr"}, "after": {"eV_against_the_top_on_the_structures_mesh": -0.37, "parting_C5–H6_Å": 2.51, "bonded": "C to 1 Al (×3); H to 2 Al and 1 Zr"}}, "at_the_top": {"bonds_to_the_slab_Å": {"C3–Al(s)": [2.45], "H6–Al(s)": [1.94], "H6–Zr(s)": [2.19], "C11–Al(s)": [2.22]}, "own_bonds_Å": {"C1–C3": 1.42, "C3–C5": 1.42, "C5–C8": 1.51, "C1–C11": 1.42, "C8–C11": 1.53}, "bader_charge_e": -0.94, "bader_charges_e": {"C1": -0.08, "C3": -0.23, "C5": -0.06, "C8": 0.05, "C11": -0.4}, "work_function_eV": {"clean": 4.21, "with_it": 3.69}, "d_band_centre_of_the_bonded_atoms_when_clean_eV": 1.24, "largest_move_of_a_slab_atom_Å": 0.12, "wavenumbers_cm-1": "821i 60 73 88 166 204 233 390 524 616 702 741 796 815 873 877 925 940 984 1025 1041 1055 1091 1118 1225 1243 1329 1377 1401 1411 2852 2947 3080 3093 3106 3120", "structure_Å": "C1 0.00 0.00 2.36; H2 -0.67 0.86 2.39; C3 -0.43 -1.35 2.39; H4 -1.46 -1.68 2.56; C5 0.72 -2.17 2.27; H6 1.00 -2.04 0.65; H7 0.70 -3.26 2.36; C8 1.93 -1.34 2.59; H9 2.84 -1.64 2.05; H10 2.15 -1.43 3.68; C11 1.42 0.07 2.29; H12 1.95 0.95 2.65; Al(s) -0.81 -1.76 0.01; Zr(s) 1.71 -2.18 -1.42; Al(s) 1.33 0.32 0.08"}}, "run_times": ["a search for a fragment's poses with the learned potential PET-MAD (96 atoms): 784 s on 16 vCPUs (AMD EPYC).", "a search for a step's saddles with the learned potential PET-MAD (96 atoms): 1,536 s on 16 vCPUs (Intel Xeon).", "rev-vdW-DF2 search for a saddle and its ends in our DFT code, with the learned potential PET-MAD choosing the steps (96 atoms): 716 s on 16 vCPUs (AMD EPYC).", "rev-vdW-DF2 relaxation of a slab in our DFT code (84 atoms): 34 s on 16 vCPUs (Intel Xeon).", "rev-vdW-DF2 single point on a slab in our DFT code, with a search for lower electronic states, 3 runs (84 to 96 atoms): 63 to 272 s each on 16 vCPUs (AMD EPYC, Intel Xeon).", "r²SCAN+rVV10 single point on a slab in our DFT code, with a search for lower electronic states, 2 runs (84 to 96 atoms): 99 to 449 s each on 16 vCPUs (AMD EPYC, Intel Xeon).", "optB88-vdW single point on a slab in our DFT code, with a search for lower electronic states, 2 runs (84 to 96 atoms): 53 to 56 s each on 16 vCPUs (AMD EPYC, Intel Xeon).", "RPBE single point on a slab in our DFT code, with a search for lower electronic states, 2 runs (84 to 96 atoms): 31 to 106 s each on 16 vCPUs (AMD EPYC, Intel Xeon).", "searches for saddles and their ends with a learned potential, and not DFT (96 atoms): 7 s on one shared H100.", "rev-vdW-DF2 force constants of an adsorbate by finite differences in our DFT code, 2 runs (96 atoms): 528 to 720 s each on 16 vCPUs (Intel Xeon)."]}